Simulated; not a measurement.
{"property": "formation energy and charge levels of a defect in a 2D semiconductor or insulator", "host": "monolayer WS₂ (2H)", "formula": "WS2", "defect": "Si on a site of S beside a vacancy on a site of S in the same plane of atoms", "symbol": "Si_S–v_S", "series": ["Atoms on a site of S, beside a vacancy on a site of S in the same plane of atoms, in monolayer WS₂, with what is put in changing", "Monolayers with Si on the site of an anion beside a vacancy on the site of an anion in the same plane of atoms, with the host changing"], "method": "Plane-wave PAW DFT in our DFT code, on a free-standing monolayer that repeats only in its plane, with no symmetry and no vibrations. r²SCAN+rVV10 made 80 rough relaxations in a cell of 48 sites at one k-point, from different sites, remade bonds, random moves and net spins, and from the lowest neutral shapes among 120 relaxations in a learned potential. The search had no starts from the learned potential PET-MAD. In 3,051 other cases its starts gave a neutral form over 0.1 eV (4% of a typical gap) below the other first starts' in 1.0%, and such a form of another defect in 2.4%. That test covered only neutral states. r²SCAN+rVV10 relaxed the lowest few at each charge in the main cell of 108 sites at Γ, and HSE06, which has no dispersion here, relaxed the lowest few of those, and each charge's shape at the next. r²SCAN+rVV10 also tried HSE06's lowest. rev-vdW-DF2 relaxed only r²SCAN+rVV10's lowest, or failing that HSE06's. Each of these three functionals has its own lattice, which is held. Forces were brought under 0.025 eV/Å. The charges from −2 to +2 were tried. The screened hybrid is a single point on HSE06's structure. It is r²SCAN with a share of exact exchange that follows the sheet's calculated screening, from 7% at short range to 100% at long range. Spin–orbit coupling is only in the values that name it, which are single points with any moment along the normal. Each listed charge's lowest state in the main cell was tested by our DFT code's search for lower electronic states. A charged cell is corrected to a lone defect by our own form of the dielectric-slab correction (after Komsa and others, Phys. Rev. X 4, 031044), with r²SCAN+rVV10's static polarisabilities and the far atoms' potentials. The large cell has 243 sites.", "lab_check_and_known_error": "This kind missed its lab check for levels, sites and ionisation energies, and passed it for the type of doping. The levels were measured by tunnelling in Mo and W dichalcogenides on substrates, while these sheets are free, and are themselves uncertain by 0.1 to 0.35 eV. With spin–orbit shifts added, HSE06's one-electron levels missed 21 measured depths by 0.30 eV on average (14% of the gap, against a mark of 10%), mostly by being shallower, and ordered 87% of clearly different pairs rightly. Its charge transition levels missed 12 by 0.29 eV (15%), the screened hybrid's by 0.27 (14%), and both ordered only 55% rightly. HSE06 had the measured type of doping in 24 of 26 cases, and the site, shape or spin in 10 of 14, some of them measured on thicker crystals, and two hosts' ionisation energies missed by 3% on average. Before doubtful measurements were set aside those were 25 of 29, 10 of 15 and, for three hosts, 6%. No formation energy was checked against a measurement. In r²SCAN+rVV10, and mostly in Mo and W dichalcogenides, a cell about twice as large moved formation energies and levels by 0.02 eV on average (under 1% of the mean energy or gap), though a shallow carrier's can move by 0.2. In that functional VASP repeated 49 formation energies to 0.02 eV on average (0.7% of their mean size), and 99 levels to under 0.01 eV (0.3% of the gap). In 59 cases from across this kind, a search with three times the starts found an HSE06 state that was over 0.1 eV lower (4% of a typical gap) at 10 of 195 charges, by up to 0.85 eV, though at none in a Mo or W dichalcogenide.", "definitions": "A defect counts as named while its guests stay near their sites and no other atom leaves its own by most of a bond. Other defects of the same atoms, such as swaps, weren't searched in full. Charge transition levels are thermodynamic, between the lowest shapes and spins found at each charge, and include the weakly screened energy of charging a sheet in vacuum. Of the band gaps, only the screened hybrid's and G₀W₀'s have that energy too, so a level just beyond another method's edge (a negative depth) can be inside a free sheet's gap. The screened hybrid's depths can be a few tenths of an eV too large, as its gap is mostly wider than G₀W₀'s and lacks spin–orbit coupling. A substrate or a dielectric would narrow the gap, and make donors and acceptors shallower. A carrier spreads over the cell if its mean weight on the outer half of the atoms is over 60% of that on all. A charge that is only such a carrier isn't counted, and a method that doesn't hold a charge has no value for its levels. A defect that is positive at mid-gap acts as a donor, and one that is negative as an acceptor, while a neutral one may still be a deep trap. There two charges are given where a level lies within 0.1 eV, and a neutral defect's spread carrier counts as given up. The screening length is 2π times the in-plane polarisability. One-electron levels are Kohn–Sham eigenvalues above that method's valence band, aligned by the far atoms with no charge correction. They're among the ten bands on either side of the last filled one, less those that spread over the cell. Without spin or spin–orbit coupling each holds two electrons. HSE06's solid reservoirs have r²SCAN+rVV10's cells, which are scaled to its own minimum unless they hold layers, chains or molecules. In a limit that is rich in one of the host's elements, the monolayer sets the other's, and no further compound is considered. A method in which the monolayer is unstable against its elements has no such limits. Heights count from the bent sheet, and nearest atoms are in Å from the defect's middle, with z along the normal. Moments are Hirshfeld's. A small v is a vacancy.", "notes": ["Si_S–v_S(0) is counted, in r²SCAN+rVV10 and the runs that start from it, with a net spin of 2 μB.", "Si_S–v_S(0) has another spin within 0.05 eV in HSE06, so its spin is undecided.", "At the charge +2, HSE06 didn't hold a further hole at the defect.", "In the screened hybrid the charge -2 is stable over less than 0.15 eV, which is within the method's error."], "host_values": {"lattice_constants_Å": {"HSE06": [3.159], "r²SCAN+rVV10": [3.17], "rev-vdW-DF2": [3.173]}, "bonds_in_HSE06_Å": {"W–S": [2.4]}, "band_gap_eV": {"HSE06": 2.36, "screened hybrid": 2.93, "r²SCAN+rVV10": 1.97, "rev-vdW-DF2": 1.86, "r²SCAN+rVV10 with spin–orbit coupling": 1.71, "G₀W₀ from r²SCAN, on HSE06's structure": 2.7}, "valence_band_from_the_vacuum_eV": {"HSE06": -6.11, "screened hybrid": -6.43, "r²SCAN+rVV10": -5.95, "rev-vdW-DF2": -5.93, "r²SCAN+rVV10 with spin–orbit coupling": -5.72}, "static_screening_length_in_r²SCAN+rVV10_Å": 37.7, "formation_energy_eV_per_formula_unit": {"HSE06": -2.74, "r²SCAN+rVV10": -2.55, "rev-vdW-DF2": -2.49}}, "formation_energy_when_neutral_eV": {"caution": "Some of these results are doubtful; see the notes after them.", "from diamond-structure Si and α-S": {"HSE06": 7.13, "r²SCAN+rVV10": 7.16, "rev-vdW-DF2": 6.83, "r²SCAN+rVV10 in the large cell": 7.17}, "on the two limits": "They are lower bounds, since a guest's own compounds with the host's elements may form first, which can raise them by several eV.", "W-rich, with Si from diamond-structure Si": {"HSE06": 4.38, "r²SCAN+rVV10": 4.61, "rev-vdW-DF2": 4.34}, "S-rich, with Si from diamond-structure Si": {"HSE06": 7.13, "r²SCAN+rVV10": 7.16, "rev-vdW-DF2": 6.83}, "notes_on_the_results": {"caution": ["At the charge 0, r²SCAN+rVV10 has another shape or spin than HSE06, and rev-vdW-DF2 starts from that."]}}, "energy_to_part_it_into_its_two_neutral_defects_eV": {"HSE06": 0.07, "r²SCAN+rVV10": 0.08, "rev-vdW-DF2": 0.09}, "charge_with_the_Fermi_level_at_mid_gap": {"HSE06": "-1", "screened hybrid": "-1", "r²SCAN+rVV10": "-1", "rev-vdW-DF2": "-1"}, "charges_stable_within_the_gap": {"HSE06": [0, -1], "screened hybrid": [1, 0, -1, -2]}, "charge_transition_levels": [{"transition": "(+1/0)", "caution": "Some of these results are doubtful; see the notes after them.", "from_the_vacuum_eV": {"HSE06": -6.27, "screened hybrid": -6.21, "r²SCAN+rVV10": -6.16, "rev-vdW-DF2": -6.12, "r²SCAN+rVV10 with spin–orbit coupling": -6.05, "r²SCAN+rVV10 in the large cell": -6.18}, "above_the_valence_band_eV": {"HSE06": -0.15, "screened hybrid": 0.22, "r²SCAN+rVV10": -0.21, "rev-vdW-DF2": -0.19, "r²SCAN+rVV10 with spin–orbit coupling": -0.32, "r²SCAN+rVV10 in the large cell": -0.22}, "below_the_conduction_band_eV": {"HSE06": 2.51, "screened hybrid": 2.71, "r²SCAN+rVV10": 2.18, "rev-vdW-DF2": 2.05, "r²SCAN+rVV10 with spin–orbit coupling": 2.04, "r²SCAN+rVV10 in the large cell": 2.2}, "notes_on_the_results": {"caution": ["At the charge 0, r²SCAN+rVV10 has another shape or spin than HSE06, and rev-vdW-DF2 starts from that. At the charge +1 the same atoms were 0.2 eV lower as another defect, in r²SCAN+rVV10's rough search, which isn't counted."]}}, {"transition": "(0/-1)", "caution": "Some of these results are doubtful; see the notes after them.", "from_the_vacuum_eV": {"HSE06": -5.18, "screened hybrid": -5.25, "r²SCAN+rVV10": -5.2, "rev-vdW-DF2": -5.22, "r²SCAN+rVV10 with spin–orbit coupling": -5.16, "r²SCAN+rVV10 in the large cell": -5.21}, "above_the_valence_band_eV": {"HSE06": 0.93, "screened hybrid": 1.19, "r²SCAN+rVV10": 0.75, "rev-vdW-DF2": 0.71, "r²SCAN+rVV10 with spin–orbit coupling": 0.56, "r²SCAN+rVV10 in the large cell": 0.74}, "below_the_conduction_band_eV": {"HSE06": 1.43, "screened hybrid": 1.74, "r²SCAN+rVV10": 1.22, "rev-vdW-DF2": 1.15, "r²SCAN+rVV10 with spin–orbit coupling": 1.15, "r²SCAN+rVV10 in the large cell": 1.23}, "notes_on_the_results": {"caution": ["At the charge 0, r²SCAN+rVV10 has another shape or spin than HSE06, and rev-vdW-DF2 starts from that."]}}, {"transition": "(-1/-2)", "from_the_vacuum_eV": {"HSE06": -3.56, "screened hybrid": -3.57, "r²SCAN+rVV10": -3.61, "rev-vdW-DF2": -3.78, "r²SCAN+rVV10 with spin–orbit coupling": -3.61, "r²SCAN+rVV10 in the large cell": -3.63}, "above_the_valence_band_eV": {"HSE06": 2.56, "screened hybrid": 2.86, "r²SCAN+rVV10": 2.35, "rev-vdW-DF2": 2.15, "r²SCAN+rVV10 with spin–orbit coupling": 2.11, "r²SCAN+rVV10 in the large cell": 2.32}, "below_the_conduction_band_eV": {"HSE06": -0.19, "screened hybrid": 0.07, "r²SCAN+rVV10": -0.37, "rev-vdW-DF2": -0.28, "r²SCAN+rVV10 with spin–orbit coupling": -0.4, "r²SCAN+rVV10 in the large cell": -0.35}}], "agreement_of_the_methods": "HSE06, r²SCAN+rVV10 and rev-vdW-DF2 agree on the sign of the formation energy from the elements, and span 0.33 eV, or 5% of the largest. HSE06, screened hybrid, r²SCAN+rVV10 and rev-vdW-DF2 agree on its charge at mid-gap. From the vacuum, the 4 functionals' (+1/0) levels span 0.15 eV, or 6% of HSE06's gap. From the vacuum, the 4 functionals' (0/-1) levels span 0.07 eV, or 3% of HSE06's gap. From the vacuum, the 4 functionals' (-1/-2) levels span 0.22 eV, or 9% of HSE06's gap.", "states": [{"charge": 1, "method": "HSE06", "net_spin_μB": 1, "structure": "One Si lies 0.21 Å sideways from a site of S, with 3 W at 2.41, 2.48 and 2.57 Å. A site of S is empty, and around it W–W is 2.94 (×2) and 3.02 Å, against 3.16 Å in the perfect sheet. The two sites are 3.16 Å apart, in one plane of atoms.", "largest_moments_μB": ["Si 0.54", "W 0.32", "W 0.08", "W -0.07", "W -0.06", "W -0.05"], "Bader_charges_e": ["Si +0.15"], "one_electron_levels_in_the_gap_eV": {"HSE06": ["0.48: up, empty, 55% on W, 27% on S, 19% on Si", "1.85: up, empty, 68% on W, 31% on S", "2.04: up, empty, 66% on W, 30% on S", "0.54: down, empty, 54% on W, 29% on S, 17% on Si", "1.05: down, empty, 43% on Si, 35% on W, 21% on S", "1.89: down, empty, 67% on W, 30% on S", "2.12: down, empty, 64% on W, 29% on S, 6% on Si"], "r²SCAN+rVV10 with spin–orbit coupling": ["0.08: empty", "0.14: empty", "0.78: empty", "1.25: empty", "1.30: empty", "1.52: empty", "1.59: empty"]}, "charge_correction_eV": 0.79, "nearest_atoms": ["Si 0.69 -1.33 1.56", "W -0.73 -0.30 -0.10", "W 0.97 -3.24 0.02", "W 0.80 2.20 -0.15", "W 2.46 -0.49 -0.11", "W -2.23 2.22 -0.16", "S -2.25 -1.29 1.52", "S 2.33 1.30 1.46", "S 0.82 3.97 1.47", "S -3.76 1.35 1.47", "S -2.23 3.99 1.46", "S 3.99 -1.40 1.51", "S -0.67 -4.12 1.57", "S 0.84 -1.41 -1.58", "S 2.51 -4.16 1.57", "S -0.70 1.37 -1.78"], "next_states_found": [{"higher_by_eV": {"HSE06": 0.07}, "net_spin_μB": 3, "structure": "One Si lies 0.14 Å outwards and 0.20 Å sideways from a site of S, with 3 W at 2.50, 2.54 and 2.57 Å. A site of S is empty, and around it W–W is 3.00 (×2) and 3.02 Å, against 3.16 Å in the perfect sheet. The two sites are 3.16 Å apart, in one plane of atoms."}]}, {"charge": 0, "method": "HSE06", "net_spin_μB": 0, "structure": "One Si lies 0.16 Å inwards and 0.12 Å sideways from a site of S, with 3 W at 2.38 (×2) and 2.40 Å. A site of S is empty, and around it W–W is 2.92, 2.98 and 3.05 Å, against 3.16 Å in the perfect sheet. The two sites are 3.16 Å apart, in one plane of atoms.", "Bader_charges_e": ["Si +0.30"], "one_electron_levels_in_the_gap_eV": {"HSE06": ["1.04: empty, 42% on Si, 35% on W, 23% on S", "1.93: empty, 68% on W, 31% on S", "2.20: empty, 66% on W, 30% on S, 5% on Si"], "r²SCAN+rVV10 with spin–orbit coupling": ["0.29: empty", "0.84: empty", "1.28: empty", "1.38: empty", "1.49: empty", "1.61: empty"]}, "nearest_atoms": ["Si 0.75 -1.32 1.36", "W -0.83 -0.32 -0.10", "W 2.44 -0.44 -0.09", "W 0.84 -3.31 0.02", "W 0.75 2.21 -0.13", "W -2.29 2.21 -0.14", "S 0.78 -1.42 -1.53", "S 0.77 3.98 1.48", "S 2.31 1.34 1.49", "S -2.32 -1.32 1.51", "S -2.29 3.98 1.47", "S -3.83 1.34 1.48", "S 3.96 -1.40 1.52", "S -0.77 -4.15 1.58", "S 2.44 -4.17 1.57", "S -0.76 1.37 -1.76"], "next_states_found": [{"higher_by_eV": {"HSE06": 0.02}, "net_spin_μB": 2, "structure": "One Si lies 0.09 Å outwards and 0.25 Å sideways from a site of S, with 3 W at 2.43, 2.50 and 2.60 Å. A site of S is empty, and around it W–W is 2.98, 3.01 and 3.03 Å, against 3.16 Å in the perfect sheet. The two sites are 3.16 Å apart, in one plane of atoms."}]}, {"charge": -1, "method": "HSE06", "net_spin_μB": 1, "structure": "One Si lies 0.12 Å sideways from a site of S, with 3 W at 2.46 (×2) and 2.49 Å. A site of S is empty, and around it W–W is 2.97, 3.01 and 3.03 Å, against 3.16 Å in the perfect sheet. The two sites are 3.16 Å apart, in one plane of atoms.", "largest_moments_μB": ["Si 0.59", "W 0.08"], "Bader_charges_e": ["Si +0.17"], "one_electron_levels_in_the_gap_eV": {"HSE06": ["0.10: up, filled, 55% on W, 30% on S, 15% on Si", "0.16: up, filled, 64% on W, 28% on S, 8% on Si", "0.33: up, filled, 54% on W, 27% on S, 19% on Si", "2.13: up, empty, 68% on W, 30% on S", "2.27: up, empty, 65% on W, 32% on S", "0.23: down, filled, 61% on W, 27% on S, 12% on Si", "0.27: down, filled, 58% on W, 28% on S, 14% on Si", "1.73: down, empty, 40% on W, 36% on Si, 24% on S", "2.16: down, empty, 68% on W, 30% on S"], "r²SCAN+rVV10 with spin–orbit coupling": ["0.04: filled", "0.20 (×2): filled", "1.14: empty", "1.43: empty", "1.50: empty", "1.66: empty"]}, "charge_correction_eV": 0.78, "nearest_atoms": ["Si 0.76 -1.32 1.53", "W -0.79 -0.39 -0.13", "W 0.82 -3.25 -0.03", "W -2.27 2.19 -0.14", "W 0.76 2.19 -0.14", "W 2.39 -0.46 -0.10", "S -2.29 -1.33 1.49", "S 2.30 1.32 1.48", "S 0.77 3.96 1.48", "S -3.81 1.32 1.48", "S -2.29 3.96 1.48", "S 3.93 -1.39 1.51", "S 0.79 -1.42 -1.60", "S -0.75 -4.13 1.55", "S 2.40 -4.13 1.54", "S -0.75 1.35 -1.76"]}, {"charge": -2, "method": "HSE06", "net_spin_μB": 0, "structure": "One Si lies 0.19 Å outwards and 0.15 Å sideways from a site of S, with 3 W at 2.50, 2.54 and 2.59 Å. A site of S is empty, and around it W–W is 3.01 and 3.04 (×2) Å, against 3.16 Å in the perfect sheet. The two sites are 3.15 Å apart, in one plane of atoms.", "Bader_charges_e": ["Si +0.06"], "one_electron_levels_in_the_gap_eV": {"HSE06": ["0.60: filled, 50% on W, 27% on S, 23% on Si", "0.66: filled, 54% on W, 26% on S, 20% on Si", "0.99: filled, 43% on Si, 36% on W, 21% on S", "2.32: empty, 70% on W, 28% on S"], "r²SCAN+rVV10 with spin–orbit coupling": ["0.41 (×2): filled", "0.47 (×2): filled", "0.76 (×2): filled", "1.63 (×2): empty"]}, "charge_correction_eV": 3.22, "nearest_atoms": ["Si 0.75 -1.30 1.69", "W 0.82 -3.22 -0.05", "W -2.25 2.18 -0.13", "W 0.77 2.17 -0.14", "W -0.75 -0.46 -0.13", "W 2.36 -0.48 -0.10", "S -2.27 -1.36 1.47", "S 2.31 1.29 1.48", "S -3.79 1.30 1.48", "S -2.27 3.95 1.49", "S 0.78 3.95 1.48", "S 3.91 -1.40 1.50", "S 2.38 -4.12 1.53", "S -0.73 -4.12 1.53", "S 0.80 -1.43 -1.65", "S -0.74 1.31 -1.74"], "next_states_found": [{"higher_by_eV": {"HSE06": 0.39}, "net_spin_μB": 2, "structure": "One Si lies 0.14 Å sideways from a site of S, with 3 W at 2.46 (×2) and 2.50 Å. A site of S is empty, and around it W–W is 2.96, 2.98 and 3.15 Å, against 3.16 Å in the perfect sheet. The two sites are 3.15 Å apart, in one plane of atoms."}]}], "lowest_neutral_shapes_of_the_search": [{"method": "r²SCAN+rVV10, roughly, in the small cell", "above_the_lowest_eV": 0.0, "net_spin_μB": 0, "structure": "One Si lies 0.09 Å inwards and 0.13 Å sideways from a site of S, with 3 W at 2.39 and 2.42 (×2) Å. A site of S is empty, and around it W–W is 2.94, 2.98 and 3.05 Å, against 3.17 Å in the perfect sheet. The two sites are 3.18 Å apart, in one plane of atoms."}, {"method": "r²SCAN+rVV10, roughly, in the small cell", "above_the_lowest_eV": 0.19, "net_spin_μB": 0, "structure": "One Si lies 0.40 Å outwards and 0.75 Å sideways from a site of S, with 3 W at 2.50, 2.70 and 3.12 Å and 1 S at 2.57 Å. A site of S is empty, and around it W–W is 3.02 and 3.04 (×2) Å, against 3.17 Å in the perfect sheet. The two sites are 3.18 Å apart, in one plane of atoms."}, {"method": "r²SCAN+rVV10, roughly, in the small cell", "above_the_lowest_eV": 0.19, "net_spin_μB": 0, "structure": "One Si lies 0.31 Å outwards and 0.46 Å sideways from a site of S, with 3 W at 2.51, 2.63 and 2.84 Å. A site of S is empty, and around it W–W is 2.94 and 3.00 (×2) Å, against 3.17 Å in the perfect sheet. The two sites are 3.16 Å apart, in one plane of atoms."}, {"method": "r²SCAN+rVV10, roughly, in the small cell", "above_the_lowest_eV": 0.95, "net_spin_μB": 0, "structure": "One S lies 0.24 Å beyond the sheet's outer plane of atoms, bridging two atoms, with 1 Si at 2.20 Å and 3 W at 2.39 and 2.62 (×2) Å. One Si lies 0.47 Å outwards and 0.08 Å sideways from a site of S, with 1 S at 2.20 Å and 3 W at 2.60 and 2.80 (×2) Å. A site of S is empty, and around it W–W is 2.95, 3.05 and 3.16 Å, against 3.17 Å in the perfect sheet. A site of S is empty, and around it W–W is 2.94, 3.04 and 3.15 Å, against 3.17 Å in the perfect sheet."}], "run_times": ["r²SCAN+rVV10 single point in our DFT code (48 atoms): 13 s on 4 vCPUs (AMD EPYC).", "r²SCAN+rVV10 rough relaxations of the search, up to eight in turn, in our DFT code, 17 runs (47 atoms): 47 to 914 s each on 4 vCPUs (AMD EPYC 9755).", "relaxations with a learned potential, and not DFT (47 atoms): 2 s on one shared H100.", "r²SCAN+rVV10 single point in our DFT code, 6 runs (107 to 108 atoms): 21 to 131 s each on 16 vCPUs (AMD EPYC, AMD EPYC 9755).", "r²SCAN+rVV10 relaxation in our DFT code, 12 runs (107 atoms): 60 to 223 s each on 16 vCPUs (AMD EPYC 9755, Intel Xeon 6975P-C).", "HSE06 single point in our DFT code (108 atoms): 15 s on one H200.", "HSE06 relaxation in our DFT code, 12 runs (107 atoms): 12 to 28 s each on one H100.", "HSE06 search for a lower electronic state in our DFT code, 4 runs (107 atoms): 29 to 52 s each on one H100.", "r²SCAN+rVV10 search for a lower electronic state in our DFT code, 5 runs (107 atoms): 247 to 708 s each on 16 vCPUs (AMD EPYC 9755).", "screened hybrid single point in our DFT code (108 atoms): 20 s on one H200.", "screened hybrid single point with a search for a lower electronic state in our DFT code, 4 runs (107 atoms): 34 to 82 s each on one H100.", "rev-vdW-DF2 single point in our DFT code (108 atoms): 19 s on 16 vCPUs (AMD EPYC).", "rev-vdW-DF2 relaxation with a search for a lower electronic state in our DFT code, 4 runs (107 atoms): 74 to 256 s each on 16 vCPUs (AMD EPYC 9755).", "r²SCAN+rVV10 spin–orbit single point in our DFT code (108 atoms): 9 s on one H200.", "r²SCAN+rVV10 spin–orbit single point with a search for a lower electronic state in our DFT code, 4 runs (107 atoms): 18 to 45 s each on one H100.", "r²SCAN+rVV10 single point in our DFT code (243 atoms): 12 s on one H100.", "r²SCAN+rVV10 relaxation in our DFT code, 4 runs (242 atoms): 17 to 26 s each on one H100."]}